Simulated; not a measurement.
{"material": "P6₃/mmc Ru(10-10) on Cmc2₁ WP₂(010)", "family": "joints between two conductors", "design": {"substrate": "WP2", "film": "Ru", "fit": 1}, "method": "One abrupt interface between two stoichiometric slabs in vacuum, at 0 K, with the film strained to the substrate. Indices are on the axes of each space group's standard setting. Each crystal was relaxed beforehand in r²SCAN+rVV10 in VASP. The learned potential PET-MAD ranked its faces and endings, and with D3 chose the arrangement, and but for magnetic metals and some other magnets set the film's thinning and inner displacements and each slab's far face, which DFT holds as they are. r²SCAN+rVV10 in our DFT code (PAW, 480 eV, dipole correction) relaxed up to 6 Å on each side of the interface, and the same atoms of each slab alone, for up to three pairs of endings. The values are those of the pair with the highest work of separation less the cost of its two cuts, which is the potential's less what the bare slabs gain in DFT.", "check_against_measurements": {"summary": "The works were compared with published values for 30 pairs. The 6 pairs of solid elements, whose values rest on estimated surface energies, were 0.27 J/m² off (root mean square), but the 24 of a metal on a carbide, nitride or boride, mostly measured as liquid drops and then raised by 28% (the median by which the solid metals' calculated surface energies exceed their liquids' measured surface tensions), were 1.3 J/m² too high on average, and their differences hardly beat predicting none (1.15 against 1.26 J/m²). The work functions of 41 faces, nearly all of elements, were 0.31 eV off, and 0.11 eV too low on average. Works between other compounds, and the distance, are unchecked. About a fifth of the library was added after this comparison: most of its magnets, ordered alloys and semimetals, every crystal of over 24 atoms, and those with Pr, Nd or a noble gas.", "properties": {"work of separation": {"bar": "missed, with an error in a change of 1.18 J/m², against a bar of 0.45 and 1.44 for predicting no change", "least_change_taken_as_resolved": "1.45 J/m²"}, "contact potential": {"bar": "missed, with an error in a change of 0.41 eV, against a bar of 0.30 and 0.82 for predicting no change", "least_change_taken_as_resolved": "0.45 eV"}}}, "warnings": ["Nothing tests how far the two crystals would react in time, or whether this interface could be grown. Other faces, endings or oxygen contents can give very different values."], "substrate": {"formula": "WP2", "space_group": "Cmc2_1", "lattice_lengths_A": [3.172, 11.144, 4.972], "face": "(010)", "cells_in_the_ending": 1, "outer_planes_before_relaxing": "P, WP at 1.3 Å", "on_the_relaxed_bare_face": "each element's outermost atom lies at a depth of 0.0 Å for P and 1.4 Å for W", "bare_work_function_eV": 5.06}, "film": {"formula": "Ru", "space_group": "P6_3/mmc", "lattice_lengths_A": [2.699, 2.699, 4.267], "face": "(10-10)", "cells_in_the_ending": 1, "outer_planes_before_relaxing": "Ru, Ru at 0.8 Å, Ru at 2.3 Å", "note": "The lattice lengths are the unstrained crystal's, and the bare levels the strained film's.", "bare_work_function_eV": 4.89}, "fit": "7 cells of Ru(10-10) on 5 of WP₂(010), with [1-21-3] along [001], in 78.8 Å² and 160 atoms; the film is strained by −0.7% and −1.5% in the plane and +0.8% along its normal", "values": {"work_of_separation_J_per_m2": 3.69, "shortest_distance_across_A": 2.21, "contact_potential_eV": -0.17}, "standard_errors": {}, "definitions": {"work_of_separation_J_per_m2": "The energy to part the interface into two relaxed slabs, with the film still strained.", "shortest_distance_across_A": "The shortest distance between an atom of the substrate and one of the film.", "contact_potential_eV": "The film's work function less the substrate's, on the bare faces that join."}, "search": ["the learned potential PET-MAD, with D3's dispersion, relaxed 32 placings, and has a work of separation of 3.68 J/m² for this one", "WP₂ ends, before relaxing and in one cell of its face, in P, WP at 1.3 Å", "Ru ends, before relaxing and in one cell of its face, in Ru, Ru at 0.8 Å, Ru at 2.3 Å"], "other_endings": [], "bonding": "shortest distance across 2.21 Å (Ru–P, the film's atom first); contacts within 1.17 times their covalent radii and 0.7 Å of both atoms' shortest: Ru–P 21.6 per nm² at 2.21–2.75 Å, Ru–W 5.1 per nm² at 2.81–3.07 Å", "structure": {"cell_A": [[0.0, 4.972, 0.0], [-15.858, 0.0, 0.0], [0.0, 0.0, 40.32]], "symbols": "P W P P W P P W P P W P P W P P W P P W P P W P P W P P W P P W P P W P P W P P W P P W P P W P P W P P W P P W P P W P P W P P W P P W P P W P P W P P W P P W P P W P P W P P W P Ru Ru Ru Ru Ru Ru Ru Ru Ru Ru Ru Ru Ru Ru Ru Ru Ru Ru Ru Ru Ru Ru Ru Ru Ru Ru Ru Ru Ru Ru Ru Ru Ru Ru Ru Ru Ru Ru Ru Ru Ru Ru Ru Ru Ru Ru Ru Ru Ru Ru Ru Ru Ru Ru Ru Ru Ru Ru Ru Ru Ru Ru Ru Ru Ru Ru Ru Ru Ru Ru", "substrate_atoms": 90, "positions_from_the_learned_potential_A": [[-11.1, 3.79, 6.58], [-12.68, 2.5, 7.99], [-11.1, 0.56, 7.95], [-11.1, 3.08, 9.73], [-9.51, 4.97, 9.89], [-11.1, 1.46, 11.12], [-9.51, 3.98, 12.22], [-11.1, 2.48, 13.41], [-9.51, 0.58, 13.68], [-9.51, 3.07, 15.23], [-11.1, 4.97, 15.49], [-9.51, 1.49, 16.69], [-11.1, 3.95, 17.81], [-12.67, 2.47, 19.06], [-11.08, 0.57, 19.26], [-11.09, 3.1, 21.0], [-9.48, 0.04, 21.03], [-11.24, 1.12, 22.36], [-7.93, 3.79, 6.58], [-9.51, 2.5, 7.99], [-7.93, 0.56, 7.95], [-7.92, 3.08, 9.73], [-6.34, 4.97, 9.89], [-7.93, 1.46, 11.12], [-6.34, 3.98, 12.22], [-7.93, 2.48, 13.41], [-6.34, 0.58, 13.68], [-6.34, 3.07, 15.23], [-7.93, 4.97, 15.49], [-6.34, 1.49, 16.69], [-7.96, 3.97, 17.79], [-9.53, 2.51, 19.06], [-7.96, 0.62, 19.22], [-7.91, 3.22, 20.83], [-6.32, 0.06, 20.96], [-7.7, 1.64, 22.25], [-4.75, 3.79, 6.58], [-6.34, 2.5, 7.99], [-4.75, 0.56, 7.95], [-4.75, 3.08, 9.73], [-3.17, 4.97, 9.89], [-4.76, 1.46, 11.12], [-3.17, 3.98, 12.22], [-4.76, 2.48, 13.41], [-3.17, 0.58, 13.68], [-3.17, 3.07, 15.23], [-4.76, 4.97, 15.49], [-3.17, 1.49, 16.69], [-4.77, 3.94, 17.76], [-6.35, 2.51, 19.0], [-4.78, 0.6, 19.14], [-4.79, 3.1, 20.86], [-3.23, 4.96, 20.85], [-4.65, 1.2, 22.38], [-1.58, 3.79, 6.58], [-3.17, 2.5, 7.99], [-1.58, 0.56, 7.95], [-1.58, 3.08, 9.73], [-15.85, 4.97, 9.89], [-1.58, 1.46, 11.12], [-0.0, 3.98, 12.22], [-1.59, 2.48, 13.41], [-0.0, 0.58, 13.68], [-0.0, 3.07, 15.23], [-1.59, 4.97, 15.49], [-0.0, 1.49, 16.69], [-1.58, 3.94, 17.75], [-3.2, 2.48, 18.99], [-1.57, 0.58, 19.15], [-1.58, 3.14, 20.79], [-15.85, 4.94, 20.92], [-1.67, 1.38, 22.0], [-14.27, 3.79, 6.58], [-15.85, 2.5, 7.99], [-14.27, 0.56, 7.95], [-14.27, 3.08, 9.73], [-12.68, 4.97, 9.89], [-14.27, 1.46, 11.12], [-12.69, 3.98, 12.22], [-14.27, 2.48, 13.41], [-12.69, 0.58, 13.68], [-12.69, 3.07, 15.23], [-14.27, 4.97, 15.49], [-12.69, 1.49, 16.69], [-14.25, 3.93, 17.77], [-15.84, 2.47, 18.99], [-14.25, 0.57, 19.18], [-14.31, 3.04, 20.9], [-12.75, 4.89, 20.97], [-14.28, 1.34, 22.3], [-13.91, 1.79, 33.74], [-13.91, 4.28, 33.05], [-12.78, 1.08, 31.52], [-12.78, 3.57, 30.74], [-13.92, 1.79, 29.16], [-13.91, 4.28, 28.38], [-12.78, 1.1, 26.83], [-12.77, 3.59, 25.98], [-13.89, 1.83, 24.49], [-13.94, 4.26, 23.66], [-0.32, 3.21, 33.74], [-0.32, 0.73, 33.05], [-15.05, 2.5, 31.52], [-15.05, 0.02, 30.74], [-0.32, 3.21, 29.16], [-0.32, 0.72, 28.37], [-15.05, 2.52, 26.8], [-15.03, 0.04, 26.04], [-0.32, 3.26, 24.52], [-0.29, 0.76, 23.68], [-2.59, 4.63, 33.74], [-2.59, 2.15, 33.05], [-1.45, 3.92, 31.52], [-1.45, 1.44, 30.74], [-2.59, 4.63, 29.16], [-2.59, 2.15, 28.37], [-1.46, 3.93, 26.79], [-1.45, 1.43, 26.04], [-2.63, 4.6, 24.51], [-2.59, 2.18, 23.86], [-7.12, 2.5, 33.74], [-7.12, 0.02, 33.05], [-5.98, 1.79, 31.52], [-5.99, 4.28, 30.74], [-7.12, 2.5, 29.16], [-7.12, 4.97, 28.37], [-6.01, 1.79, 26.85], [-5.98, 4.25, 26.03], [-7.08, 2.46, 24.44], [-7.12, 4.85, 23.72], [-4.85, 1.08, 33.74], [-4.85, 3.57, 33.05], [-3.72, 0.37, 31.52], [-3.72, 2.86, 30.74], [-4.85, 1.08, 29.16], [-4.86, 3.57, 28.4], [-3.72, 0.36, 26.82], [-3.76, 2.85, 26.1], [-4.88, 1.06, 24.59], [-4.81, 3.55, 23.14], [-9.38, 3.92, 33.74], [-9.38, 1.44, 33.05], [-8.25, 3.21, 31.52], [-8.25, 0.73, 30.74], [-9.38, 3.92, 29.16], [-9.39, 1.44, 28.36], [-8.26, 3.21, 26.79], [-8.25, 0.72, 26.03], [-9.36, 3.89, 24.51], [-9.37, 1.35, 23.72], [-11.65, 0.37, 33.74], [-11.65, 2.86, 33.05], [-10.51, 4.63, 31.52], [-10.52, 2.15, 30.74], [-11.65, 0.37, 29.16], [-11.65, 2.87, 28.38], [-10.51, 4.63, 26.79], [-10.52, 2.15, 26.04], [-11.68, 0.43, 24.54], [-11.61, 2.99, 23.57]], "relaxed_positions_A": [[-11.1, 3.79, 6.58], [-12.68, 2.5, 7.99], [-11.1, 0.56, 7.95], [-11.1, 3.08, 9.73], [-9.51, 4.97, 9.89], [-11.1, 1.46, 11.12], [-9.51, 3.98, 12.22], [-11.1, 2.48, 13.41], [-9.51, 0.58, 13.68], [-9.51, 3.07, 15.23], [-11.1, 4.97, 15.49], [-9.51, 1.49, 16.69], [-11.1, 3.95, 17.81], [-12.68, 2.45, 19.05], [-11.08, 0.56, 19.26], [-11.07, 3.08, 21.0], [-9.5, 0.04, 21.06], [-11.3, 1.12, 22.39], [-7.93, 3.79, 6.58], [-9.51, 2.5, 7.99], [-7.93, 0.56, 7.95], [-7.92, 3.08, 9.73], [-6.34, 4.97, 9.89], [-7.93, 1.46, 11.12], [-6.34, 3.98, 12.22], [-7.93, 2.48, 13.41], [-6.34, 0.58, 13.68], [-6.34, 3.07, 15.23], [-7.93, 4.97, 15.49], [-6.34, 1.49, 16.69], [-7.94, 3.97, 17.79], [-9.53, 2.49, 19.05], [-7.96, 0.61, 19.25], [-7.93, 3.2, 20.8], [-6.31, 0.03, 20.99], [-7.71, 1.67, 22.25], [-4.75, 3.79, 6.58], [-6.34, 2.5, 7.99], [-4.75, 0.56, 7.95], [-4.75, 3.08, 9.73], [-3.17, 4.97, 9.89], [-4.76, 1.46, 11.12], [-3.17, 3.98, 12.22], [-4.76, 2.48, 13.41], [-3.17, 0.58, 13.68], [-3.17, 3.07, 15.23], [-4.76, 4.97, 15.49], [-3.17, 1.49, 16.69], [-4.77, 3.96, 17.77], [-6.34, 2.5, 19.01], [-4.77, 0.6, 19.16], [-4.79, 3.07, 20.9], [-3.24, 4.94, 20.87], [-4.64, 1.2, 22.37], [-1.58, 3.79, 6.58], [-3.17, 2.5, 7.99], [-1.58, 0.56, 7.95], [-1.58, 3.08, 9.73], [-15.85, 4.97, 9.89], [-1.58, 1.46, 11.12], [0.0, 3.98, 12.22], [-1.59, 2.48, 13.41], [0.0, 0.58, 13.68], [0.0, 3.07, 15.23], [-1.59, 4.97, 15.49], [0.0, 1.49, 16.69], [-1.58, 3.93, 17.75], [-3.19, 2.47, 19.0], [-1.57, 0.57, 19.17], [-1.57, 3.12, 20.76], [-15.85, 4.94, 20.95], [-1.68, 1.4, 22.0], [-14.27, 3.79, 6.58], [-15.85, 2.5, 7.99], [-14.27, 0.56, 7.95], [-14.27, 3.08, 9.73], [-12.68, 4.97, 9.89], [-14.27, 1.46, 11.12], [-12.69, 3.98, 12.22], [-14.27, 2.48, 13.41], [-12.69, 0.58, 13.68], [-12.69, 3.07, 15.23], [-14.27, 4.97, 15.49], [-12.69, 1.49, 16.69], [-14.25, 3.93, 17.78], [-15.84, 2.45, 18.98], [-14.26, 0.56, 19.19], [-14.3, 3.03, 20.9], [-12.74, 4.88, 20.96], [-14.22, 1.32, 22.3], [-13.91, 1.79, 33.75], [-13.91, 4.28, 33.06], [-12.77, 1.08, 31.54], [-12.78, 3.57, 30.75], [-13.91, 1.79, 29.17], [-13.9, 4.28, 28.38], [-12.77, 1.09, 26.83], [-12.76, 3.58, 25.99], [-13.87, 1.82, 24.5], [-13.95, 4.25, 23.64], [-0.31, 3.21, 33.75], [-0.31, 0.73, 33.06], [-15.04, 2.5, 31.54], [-15.04, 0.02, 30.75], [-0.32, 3.21, 29.17], [-0.31, 0.73, 28.39], [-15.05, 2.52, 26.81], [-15.03, 0.04, 26.04], [-0.32, 3.26, 24.53], [-0.28, 0.77, 23.68], [-2.58, 4.63, 33.75], [-2.58, 2.15, 33.06], [-1.45, 3.92, 31.54], [-1.45, 1.44, 30.75], [-2.58, 4.63, 29.17], [-2.58, 2.15, 28.38], [-1.44, 3.93, 26.8], [-1.44, 1.44, 26.06], [-2.59, 4.6, 24.51], [-2.58, 2.16, 23.86], [-7.11, 2.5, 33.75], [-7.11, 0.02, 33.06], [-5.98, 1.79, 31.54], [-5.98, 4.28, 30.75], [-7.11, 2.5, 29.17], [-7.11, 4.98, 28.37], [-6.0, 1.79, 26.83], [-5.98, 4.27, 26.02], [-7.09, 2.47, 24.45], [-7.11, 4.88, 23.69], [-4.85, 1.08, 33.75], [-4.85, 3.57, 33.06], [-3.71, 0.37, 31.54], [-3.71, 2.86, 30.75], [-4.85, 1.08, 29.17], [-4.85, 3.57, 28.4], [-3.7, 0.36, 26.82], [-3.75, 2.86, 26.11], [-4.87, 1.07, 24.57], [-4.77, 3.56, 23.23], [-9.38, 3.92, 33.75], [-9.38, 1.44, 33.06], [-8.24, 3.21, 31.54], [-8.24, 0.73, 30.75], [-9.38, 3.92, 29.17], [-9.38, 1.44, 28.38], [-8.25, 3.21, 26.81], [-8.25, 0.73, 26.05], [-9.33, 3.89, 24.51], [-9.39, 1.34, 23.71], [-11.64, 0.37, 33.75], [-11.64, 2.86, 33.06], [-10.51, 4.63, 31.54], [-10.51, 2.15, 30.75], [-11.64, 0.37, 29.17], [-11.65, 2.86, 28.39], [-10.5, 4.63, 26.81], [-10.51, 2.15, 26.05], [-11.68, 0.42, 24.56], [-11.59, 2.98, 23.6]], "largest_force_eV_per_A": 0.079}, "run_times": ["structure search with the learned potential PET-MAD and D3 (160 atoms): 293 s on 16 vCPUs (AMD EPYC).", "r²SCAN+rVV10 relaxation of a slab in our DFT code, 3 runs (70 to 160 atoms): 149 to 689 s each on 16 vCPUs (AMD EPYC, Intel Xeon).", "r²SCAN+rVV10 single point of a slab in our DFT code, 3 runs (70 to 160 atoms): 67 to 373 s each on 16 vCPUs (AMD EPYC, Intel Xeon)."]}